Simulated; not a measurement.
{"formula": "Y5Zn2Al", "space_group": "I4/mcm", "property": "relaxed structure and formation energy", "method": {"name": "r²SCAN", "program": "dft", "known_error": "On alloys and other crystals with few anions or none in our tests, it missed measured formation enthalpies by 0.05 eV per atom and volumes by 1.5% on average. Its competing phases and elements may have used any of our builds. Put on one zero, their energies agreed within 0.13 meV per atom in nine of ten, but about one magnetic run in fifty ended in another state."}, "notes": ["A learned potential took the relaxation's first steps, and DFT finished it. No distortion of lower symmetry was looked for, except any that an order of spins or orbitals brings, so the crystal may be unstable against one.", "The hull is built from a list of measured and predicted phases of these elements, in the same method. Most of those were relaxed by a learned potential and then loosely by DFT, which in a few left the potential's cell as it was.", "In our tests the cohesive energies of 22 transition metals missed by 0.4 eV per atom on average, and a compound carries its elements' errors in proportion.", "The states at the Fermi level are averaged over about 0.1 eV.", "A label such as Y1 counts that element's sites, in the structure's order.", "The formation energy is relative to hcp Y (ferromagnetic in r²SCAN, unlike the real metal; the moments lower that metal by about 40 meV per Y atom), hcp Zn and fcc Al.", "Our list of phases has no other structure of this formula, so none was compared."], "caution": "Some of these results are doubtful; see the notes after them.", "values": {"formation_energy_eV_per_atom": -0.303, "energy_above_hull_meV_per_atom": 23, "cohesive_energy_eV_per_atom": 3.7, "band_gap_eV": 0.0, "states_at_fermi_level_per_eV_per_atom": 0.91, "unenhanced_sommerfeld_coefficient_mJ_per_K2_per_mol_of_atoms": 2.14, "density_g_per_cm3": 4.81, "volume_Å3_per_atom": 25.98, "magnetic_order": "ferromagnetic", "kind_of_order_is_decided_in_this_method": false, "net_moment_μB_per_formula_unit": 0.9, "dimensions_of_bonding": 3, "is_polar": false, "nearest_neighbours_Å": {"Zn–Zn": 2.88, "Y–Zn": 3.02, "Y–Al": 3.28}, "neighbours": {"Y1": "4 Zn at 3.13 Å, 2 Al at 3.28 Å and 8 Y at 3.55 Å", "Y2": "3 Zn (2 at 3.02 and 1 at 3.05 Å), 2 Al at 3.28 Å and 7 Y at 3.36 to 3.85 Å", "Zn": "1 Zn at 2.88 Å and 8 Y (4 at 3.02, 2 at 3.05 and 2 at 3.13 Å)", "Al": "10 Y at 3.28 Å"}, "lowest_mixture_of_other_formulas": [{"formula": "Y2Zn", "space_group": "Pnma", "share_of_atoms": 0.562, "formation_energy_eV_per_atom": -0.273, "structure_is_from": "OQMD"}, {"formula": "Y3Al2", "space_group": "I4/mcm", "share_of_atoms": 0.312, "formation_energy_eV_per_atom": -0.4, "structure_is_by_analogy": true}, {"formula": "YZn", "space_group": "Pm-3m", "share_of_atoms": 0.125, "formation_energy_eV_per_atom": -0.385, "structure_is_from": "the Materials Project"}], "energy_above_that_mixture_meV_per_atom": 23}, "structure": {"cell": {"a": 7.959, "c": 13.122}, "sites": [["Y", "4c", 0, 0, 0], ["Y", "16l", 0.1621, 0.6621, 0.1466], ["Zn", "8h", 0.3722, 0.8722, 0], ["Al", "4a", 0, 0, 0.25]], "relaxed_in": "r²SCAN", "before_relaxation": {"source": "a calculated one from the Alexandria database", "space_group": "I4/mcm", "cell": {"a": 8.039, "c": 12.879}, "sites": [["Y", "4c", 0, 0, 0], ["Y", "16l", 0.1576, 0.6576, 0.1485], ["Zn", "8h", 0.3661, 0.8661, 0], ["Al", "4a", 0, 0, 0.25]]}}, "notes_on_the_results": {"notes": ["The magnetic order is undecided, since a rougher run with opposed spins, which are slight within the atomic spheres, ended near or below parallel spins and wasn't followed up. DFT often gives a metal weak moments that the real one lacks, so this one's may not be real."]}, "run_times": {"relaxation_and_ground_state": ["The learned potential PET-MAD, first guess at the structure, which DFT may not use (16 atoms): 12 s on 4 vCPUs (Intel Xeon).", "r²SCAN single point, 5 runs (16 atoms): from 12 s (75 k-points, light settings) to 52 s (6×6×6 k-mesh) on 4 vCPUs, summing to 2.8 min.", "r²SCAN single point, 5 runs (16 atoms, spin-polarised): from 15 s to 36 s (both of those: 75 k-points, light settings) on 16 vCPUs (AMD EPYC), summing to 2.3 min.", "r²SCAN relaxation, 2 runs (16 atoms, 5×5×5 k-mesh): 10 s (4 steps) and 30 s (spin-polarised, 5 steps) on 16 vCPUs (AMD EPYC).", "r²SCAN single point with band energies (16 atoms, 245 k-points, bands at 70 k-points, spin-polarised): 45 s on 16 vCPUs (AMD EPYC).", "Together these used 72 vCPU-minutes."]}}